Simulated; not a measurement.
{"formula": "LiBaGdS3", "space_group": "Cmcm", "property": "magnetic ground state among collinear orders", "method": {"name": "r²SCAN", "program": "dft", "known_error": "On compounds whose moments are Gd's in our tests, it told rightly whether a magnet has a net moment or is an antiferromagnet in 74 of 88, and gave a net moment to 14 of the 68 antiferromagnets. Its competing phases and elements may have used any of our builds. Put on one zero, their energies agreed within 0.13 meV per atom in nine of ten, but about one magnetic run in fifty ended in another state."}, "notes": ["The moments are spins alone, and a site's is that within a sphere whose radius is about 0.4 of its atom's shortest bond.", "The gap in r²SCAN is typically 20 to 30% too narrow, by our tests."], "caution": "Some of these results are doubtful; see the notes after them.", "structure": {"cell": {"a": 4.123, "b": 13.523, "c": 10.394}, "sites": [["Li", "4c", 0, 0.4711, 0.25], ["Ba", "4c", 0, 0.7452, 0.25], ["Gd", "4a", 0, 0, 0], ["S", "4c", 0, 0.0669, 0.25], ["S", "8f", 0, 0.3693, 0.0632]], "relaxed_in": "r²SCAN", "starting_structure": "a calculated one from the Open Quantum Materials Database"}, "values": {"magnetic_order": "antiferromagnetic", "kind_of_order_is_decided_in_this_method": true, "net_moment_μB_per_formula_unit": 0.0, "site_moments_μB": {"Gd": [6.96, -6.96]}, "list_of_orders": [{"order": "the ground state's order (spins opposed in all of the Gd–Gd pairs at 4.12 Å, all at 5.20 Å and half at 7.07 Å)", "energy_meV_per_magnetic_atom": -1.7}, {"order": "spins opposed in all of the Gd–Gd pairs at 4.12 Å, half at 5.20 Å and half at 7.07 Å", "energy_meV_per_magnetic_atom": -1.6}, {"order": "spins opposed in all of the Gd–Gd pairs at 4.12 Å, none at 5.20 Å and half at 7.07 Å", "energy_meV_per_magnetic_atom": -1.1}, {"order": "spins opposed in none of the Gd–Gd pairs at 4.12 Å, all at 5.20 Å and all at 7.07 Å", "energy_meV_per_magnetic_atom": -0.7}, {"order": "parallel spins", "energy_meV_per_magnetic_atom": 0}]}, "ground_state": {"method": "r²SCAN", "program": "dft", "energy_above_hull_meV_per_atom": 0}, "notes_on_the_results": {"notes": ["By their coarse meshes of k-points, the list's energies can be several meV off.", "The crystal's relaxation began in space group Pnma with 24 atoms in the primitive cell, and ended within 0.03 Å of the higher symmetry of space group Cmcm.", "Spins are opposed in all of the Gd–Gd pairs at 4.12 Å and in all at 5.20 Å. The spins form (102) layers 1.6 Å apart, two up and two down. The pairs that S bridges at over 140° are Gd–S–Gd at 5.20 Å (142°), all opposed.", "This is the lowest state found from 12 collinear starts. The list's distances and energies, per Gd, are from rougher runs with fewer k-points, on the structure relaxed from parallel spins. With the two compared states relaxed and with the full k-points, this state lies 1.6 meV per Gd below parallel spins. The list leaves out further states, from −0.7 up."]}}